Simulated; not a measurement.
{"formula": "Ba6ZrS8", "space_group": "Fm-3m", "property": "surface energy and band edges", "of": {"face": "(1 0 0)", "terminations": ["Ba2ZrS4, with S at 2.63 Å beneath it as cut", "S, with Ba4S2 at 0.50 Å beneath it as cut"]}, "method": {"name": "r²SCAN+rVV10 on a slab, with HSE06 for the band edges that are marked so", "program": "dft", "known_error": "In our tests on ten faces, ionisation energies were on average 0.4 eV off in HSE06 and 0.8 in r²SCAN, and up to 1.1 and 1.7 too low (MgO), and seven faces' affinities 0.3 and 0.4 eV off on average, and up to 0.9 and 1.2; the surface energy is untested."}, "notes": ["The band edges are the crystal's own, and leave out the face's states in the gap, which either side may hold.", "The cut breaks 7.7 Ba–S (3.13 to 3.17 Å) and 1.3 Zr–S (2.63 Å) bonds per nm², for the two new faces together.", "The slab's two sides differ, so its energy and stress are their means, and any pair of numbers is in the order of the terminations.", "The slab is bare and stoichiometric. A learned potential (PET-OMat) chose its cut and starting positions, from which r²SCAN+rVV10 relaxed it, with its middle held. A reconstruction may have been missed.", "The remaining notes are on the crystal's structure and ground state.", "The gap in r²SCAN+rVV10 is typically 20 to 30% too narrow, by our tests."], "values": {"mean_surface_energy_J_per_m2": 0.42, "ionisation_energy_eV": [4.99, 4.53], "electron_affinity_eV": [2.44, 1.98], "ionisation_energy_hse06_eV": [5.32, 4.86], "electron_affinity_hse06_eV": [2.16, 1.7], "filled_surface_states_above_valence_top_eV": 0.44, "mean_tensile_surface_stress_averaged_over_directions_N_per_m": 0.4, "outer_atoms_move_out_from_slab_middle_A": [{"Ba": 0.1, "Zr": -0.49, "S": -0.09}, {"S": -0.38}]}, "structure": {"cell": {"a": 12.519}, "sites": [["Ba", "24d", 0, 0.25, 0.25], ["Zr", "4a", 0, 0, 0], ["S", "8c", 0.25, 0.25, 0.25], ["S", "24e", 0.2103, 0, 0]], "relaxed_in": "r²SCAN+rVV10", "starting_structure": "a calculated one, made by putting other elements into a structure from the Materials Project or the Crystallography Open Database and relaxing it with the learned potential PET-OMat", "slab": {"atoms": 45, "thickness_A": 18.8, "surface_cell": {"a": 8.85, "b": 8.85, "gamma": 90.0}}}, "ground_state": {"method": "r²SCAN+rVV10", "program": "dft", "energy_above_hull_meV_per_atom": 46, "magnetic_order": "none"}, "run_times": {"this_property": ["The learned potential PET-OMat, first guess at the structure, which DFT may not use (15 atoms): 9 s on 4 vCPUs (Intel Xeon).", "The learned potential PET-OMat, screening and relaxations of candidate slabs, 3 runs (at most 128 atoms): from 65 s (1 face) to 2.4 min (7 faces) on 16 vCPUs, summing to 5.2 min.", "r²SCAN+rVV10 single point, 15 runs: from 21 s (45 atoms, 9 k-points, cell with vacuum) to 7.5 min (75 atoms, 28 k-points, cell with vacuum) on 16 vCPUs, summing to 29 min.", "r²SCAN+rVV10 single point (30 atoms, 4 k-points, cell with vacuum): 64 s on 4 vCPUs (Intel Xeon).", "r²SCAN+rVV10 single point, 4 runs: from 22 s (15 atoms, 36 k-points) to 51 s (30 atoms, 9 k-points, cell with vacuum) on 4 vCPUs (Intel Xeon), summing to 2.1 min.", "r²SCAN+rVV10 relaxation in a fixed cell (30 atoms, 4 k-points, cell with vacuum, 5 steps): 46 s on 4 vCPUs (Intel Xeon 6975P-C).", "r²SCAN+rVV10 relaxation in a fixed cell, 5 runs (4 k-points, cell with vacuum): from 29 s (45 atoms, 6 steps) to 3.0 min (90 atoms, 6 steps) on 16 vCPUs, summing to 7.8 min.", "r²SCAN+rVV10 single point with band energies, 3 runs (bands at 10 k-points, cell with vacuum): from 35 s (45 atoms, 9 k-points) to 4.4 min (90 atoms, 4 k-points) on 16 vCPUs (Intel Xeon), summing to 8.0 min.", "r²SCAN+rVV10 single point with band energies, 2 runs (15 atoms, bands at 1 k-point): 10 s (3×3×3 k-mesh) and 11 s (16 k-points) on 4 vCPUs (Intel Xeon).", "HSE06 single point with band energies (15 atoms, 3×3×3 k-mesh, bands at 1 k-point): 16 s on 16 vCPUs (AMD EPYC 9R45).", "HSE06 single point, 3 runs (cell with vacuum): from 22 s (30 atoms, 4 k-points) to 98 s (60 atoms, 1 k-point) on 16 vCPUs, summing to 3.2 min.", "Together these used 15 vCPU-hours.", "These runs were for 5 cuts of its faces together."]}}